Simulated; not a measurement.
{"formula": "NH4TiOF3", "space_group": "Pma2", "property": "infrared spectrum", "method": {"name": "r²SCAN+rVV10, from the harmonic vibrations at Γ and the Born charges, with the response to a field in r²SCAN", "program": "dft", "known_error": "In our tests of r²SCAN on 200 measured infrared and Raman lines of 41 crystals, half of the frequencies were within 1.6% and nine in ten within 7%, soft ones worst, but no intensity was compared with a measurement."}, "notes": ["By symmetry, the optical modes are 12A2, seen in Raman spectra alone; and 15A1 + 13B1 + 17B2, seen in both Raman and infrared spectra.", "Only a few kinds of bond are examined in naming a mode's motion, so it may also stretch others.", "The lines are at their harmonic, transverse frequencies, and a negative one is imaginary. Stability away from Γ wasn't calculated. Intensities are areas, averaged over directions and for a mole of the formula as it's written. A relative one has the largest as 100, and is null where symmetry forbids the line. Brackets give the direction of the field that is absorbed. Only the main shares of the kinetic energy are given.", "Harmonic stretches of bonds to H lie several per cent above the real ones.", "The remaining notes are on the crystal's structure and ground state.", "In a wide-gap oxide of Ti, V, Nb, Ta, Mo or W, the gap in r²SCAN+rVV10 is typically 0 to 15% below the measured edge of absorption, by our tests."], "caution": "Some of these results are doubtful; see the notes after them.", "values": {"infrared_active_lines": 45, "strongest_line_cm-1": null, "as_calculated_for_the_unstable_structure": {"strongest_line_cm-1": null, "its_intensity_km_per_mol": null, "total_intensity_km_per_mol": 10527, "highest_polar_longitudinal_frequency_cm-1": 3450, "lines": [{"frequency_cm-1": -214, "symmetry": "B1 (∥ a)", "relative_intensity": 100, "raman_active": true, "kinetic_energy": "Ti 58%, F 24%, O 15%", "motion": "stretches Ti–O"}, {"frequency_cm-1": -99, "symmetry": "B1 (∥ a)", "relative_intensity": 0, "raman_active": true, "kinetic_energy": "H 47%, N 30%, F 15%"}, {"frequency_cm-1": -9, "symmetry": "A2", "relative_intensity": null, "raman_active": true, "kinetic_energy": "H 32%, F 31%, N 23%"}, {"frequency_cm-1": 95, "symmetry": "B1 (∥ a)", "relative_intensity": 0, "raman_active": true, "kinetic_energy": "F 75%, Ti 21%"}, {"frequency_cm-1": 99, "symmetry": "A2", "relative_intensity": null, "raman_active": true, "kinetic_energy": "F 36%, H 23%, N 22%"}, {"frequency_cm-1": 110, "symmetry": "B2 (∥ b)", "relative_intensity": 0, "raman_active": true, "kinetic_energy": "N 54%, F 23%, H 18%", "motion": "shifts NH₄ groups"}, {"frequency_cm-1": 132, "symmetry": "B2 (∥ b)", "relative_intensity": 1, "raman_active": true, "kinetic_energy": "F 61%, N 26%"}, {"frequency_cm-1": 135, "symmetry": "A1 (∥ c)", "relative_intensity": 1, "raman_active": true, "kinetic_energy": "F 65%, O 25%"}, {"frequency_cm-1": 138, "symmetry": "A1 (∥ c)", "relative_intensity": 1, "raman_active": true, "kinetic_energy": "N 62%, H 19%", "motion": "shifts NH₄ groups"}, {"frequency_cm-1": 158, "symmetry": "A2", "relative_intensity": null, "raman_active": true, "kinetic_energy": "Ti 56%, F 41%"}, {"frequency_cm-1": 161, "symmetry": "B1 (∥ a)", "relative_intensity": 0, "raman_active": true, "kinetic_energy": "F 74%"}, {"frequency_cm-1": 165, "symmetry": "A1 (∥ c)", "relative_intensity": 3, "raman_active": true, "kinetic_energy": "F 69%, O 18%"}, {"frequency_cm-1": 180, "symmetry": "B2 (∥ b)", "relative_intensity": 6, "raman_active": true, "kinetic_energy": "N 42%, F 41%, H 15%", "motion": "shifts NH₄ groups"}, {"frequency_cm-1": 190, "symmetry": "B1 (∥ a)", "relative_intensity": 0, "raman_active": true, "kinetic_energy": "F 94%"}, {"frequency_cm-1": 192, "symmetry": "B2 (∥ b)", "relative_intensity": 0, "raman_active": true, "kinetic_energy": "F 78%"}, {"frequency_cm-1": 194, "symmetry": "A1 (∥ c)", "relative_intensity": 0, "raman_active": true, "kinetic_energy": "N 72%, H 22%", "motion": "shifts NH₄ groups"}, {"frequency_cm-1": 214, "symmetry": "B2 (∥ b)", "relative_intensity": 2, "raman_active": true, "kinetic_energy": "F 85%"}, {"frequency_cm-1": 218, "symmetry": "A2", "relative_intensity": null, "raman_active": true, "kinetic_energy": "F 99%"}, {"frequency_cm-1": 240, "symmetry": "B2 (∥ b)", "relative_intensity": 0, "raman_active": true, "kinetic_energy": "F 74%"}, {"frequency_cm-1": 243, "symmetry": "A1 (∥ c)", "relative_intensity": 15, "raman_active": true, "kinetic_energy": "O 52%, Ti 33%"}, {"frequency_cm-1": 249, "symmetry": "B1 (∥ a)", "relative_intensity": 0, "raman_active": true, "kinetic_energy": "F 71%, Ti 22%"}, {"frequency_cm-1": 263, "symmetry": "B1 (∥ a)", "relative_intensity": 1, "raman_active": true, "kinetic_energy": "H 58%, F 23%, N 16%"}, {"frequency_cm-1": 302, "symmetry": "B2 (∥ b)", "relative_intensity": 0, "raman_active": true, "kinetic_energy": "O 83%"}, {"frequency_cm-1": 321, "symmetry": "A2", "relative_intensity": null, "raman_active": true, "kinetic_energy": "H 65%, N 33%", "motion": "turns NH₄ groups"}, {"frequency_cm-1": 334, "symmetry": "B2 (∥ b)", "relative_intensity": 2, "raman_active": true, "kinetic_energy": "O 39%, F 24%, Ti 19%"}, {"frequency_cm-1": 378, "symmetry": "B1 (∥ a)", "relative_intensity": 2, "raman_active": true, "kinetic_energy": "H 86%", "motion": "turns NH₄ groups"}, {"frequency_cm-1": 379, "symmetry": "A1 (∥ c)", "relative_intensity": 0, "raman_active": true, "kinetic_energy": "H 58%, O 28%", "motion": "turns NH₄ groups"}, {"frequency_cm-1": 390, "symmetry": "B2 (∥ b)", "relative_intensity": 2, "raman_active": true, "kinetic_energy": "H 67%", "motion": "turns NH₄ groups"}, {"frequency_cm-1": 418, "symmetry": "A1 (∥ c)", "relative_intensity": 0, "raman_active": true, "kinetic_energy": "O 47%, H 37%"}, {"frequency_cm-1": 419, "symmetry": "A2", "relative_intensity": null, "raman_active": true, "kinetic_energy": "H 88%", "motion": "turns NH₄ groups"}, {"frequency_cm-1": 443, "symmetry": "B1 (∥ a)", "relative_intensity": 34, "raman_active": true, "kinetic_energy": "O 63%, F 23%", "motion": "stretches Ti–O"}, {"frequency_cm-1": 478, "symmetry": "A2", "relative_intensity": null, "raman_active": true, "kinetic_energy": "F 89%", "motion": "stretches Ti–F"}, {"frequency_cm-1": 501, "symmetry": "A1 (∥ c)", "relative_intensity": 11, "raman_active": true, "kinetic_energy": "F 85%", "motion": "stretches Ti–F"}, {"frequency_cm-1": 510, "symmetry": "A2", "relative_intensity": null, "raman_active": true, "kinetic_energy": "F 89%", "motion": "stretches Ti–F"}, {"frequency_cm-1": 517, "symmetry": "B1 (∥ a)", "relative_intensity": 0, "raman_active": true, "kinetic_energy": "F 53%, Ti 41%", "motion": "stretches Ti–F"}, {"frequency_cm-1": 556, "symmetry": "A1 (∥ c)", "relative_intensity": 0, "raman_active": true, "kinetic_energy": "F 95%", "motion": "stretches Ti–F"}, {"frequency_cm-1": 560, "symmetry": "B2 (∥ b)", "relative_intensity": 0, "raman_active": true, "kinetic_energy": "Ti 71%, F 20%"}, {"frequency_cm-1": 564, "symmetry": "B2 (∥ b)", "relative_intensity": 15, "raman_active": true, "kinetic_energy": "Ti 54%, F 32%", "motion": "stretches Ti–F"}, {"frequency_cm-1": 845, "symmetry": "A2", "relative_intensity": null, "raman_active": true, "kinetic_energy": "O 95%", "motion": "stretches Ti–O"}, {"frequency_cm-1": 1399, "symmetry": "A1 (∥ c)", "relative_intensity": 1, "raman_active": true, "kinetic_energy": "H 86%", "motion": "bends NH₄ groups"}, {"frequency_cm-1": 1419, "symmetry": "B2 (∥ b)", "relative_intensity": 6, "raman_active": true, "kinetic_energy": "H 87%", "motion": "bends NH₄ groups"}, {"frequency_cm-1": 1441, "symmetry": "B1 (∥ a)", "relative_intensity": 5, "raman_active": true, "kinetic_energy": "H 87%", "motion": "bends NH₄ groups"}, {"frequency_cm-1": 1471, "symmetry": "A2", "relative_intensity": null, "raman_active": true, "kinetic_energy": "H 88%", "motion": "bends NH₄ groups"}, {"frequency_cm-1": 1480, "symmetry": "B2 (∥ b)", "relative_intensity": 1, "raman_active": true, "kinetic_energy": "H 86%", "motion": "bends NH₄ groups"}, {"frequency_cm-1": 1515, "symmetry": "A1 (∥ c)", "relative_intensity": 5, "raman_active": true, "kinetic_energy": "H 87%", "motion": "bends NH₄ groups"}, {"frequency_cm-1": 1688, "symmetry": "A2", "relative_intensity": null, "raman_active": true, "kinetic_energy": "H 100%", "motion": "bends NH₄ groups"}, {"frequency_cm-1": 1708, "symmetry": "B1 (∥ a)", "relative_intensity": 0, "raman_active": true, "kinetic_energy": "H 100%", "motion": "bends NH₄ groups"}, {"frequency_cm-1": 1748, "symmetry": "B2 (∥ b)", "relative_intensity": 0, "raman_active": true, "kinetic_energy": "H 100%", "motion": "bends NH₄ groups"}, {"frequency_cm-1": 1781, "symmetry": "A1 (∥ c)", "relative_intensity": 0, "raman_active": true, "kinetic_energy": "H 100%", "motion": "bends NH₄ groups"}, {"frequency_cm-1": 3029, "symmetry": "B2 (∥ b)", "relative_intensity": 24, "raman_active": true, "kinetic_energy": "H 93%", "motion": "stretches N–H"}, {"frequency_cm-1": 3042, "symmetry": "A1 (∥ c)", "relative_intensity": 14, "raman_active": true, "kinetic_energy": "H 93%", "motion": "stretches N–H"}, {"frequency_cm-1": 3347, "symmetry": "B2 (∥ b)", "relative_intensity": 1, "raman_active": true, "kinetic_energy": "H 97%", "motion": "stretches N–H"}, {"frequency_cm-1": 3356, "symmetry": "A1 (∥ c)", "relative_intensity": 4, "raman_active": true, "kinetic_energy": "H 97%", "motion": "stretches N–H"}, {"frequency_cm-1": 3390, "symmetry": "B1 (∥ a)", "relative_intensity": 12, "raman_active": true, "kinetic_energy": "H 92%", "motion": "stretches N–H antisymmetrically"}, {"frequency_cm-1": 3414, "symmetry": "A2", "relative_intensity": null, "raman_active": true, "kinetic_energy": "H 92%", "motion": "stretches N–H antisymmetrically"}, {"frequency_cm-1": 3437, "symmetry": "A1 (∥ c)", "relative_intensity": 10, "raman_active": true, "kinetic_energy": "H 92%", "motion": "stretches N–H antisymmetrically"}, {"frequency_cm-1": 3439, "symmetry": "B2 (∥ b)", "relative_intensity": 8, "raman_active": true, "kinetic_energy": "H 92%", "motion": "stretches N–H antisymmetrically"}]}}, "structure": {"cell": {"a": 7.245, "b": 6.237, "c": 3.904}, "sites": [["N", "2c", 0.25, 0.4238, 0], ["H", "2c", 0.25, 0.291, 0.1622], ["H", "2c", 0.25, 0.5604, 0.1455], ["H", "4d", 0.1369, 0.4195, 0.8425], ["Ti", "2a", 0, 0, 0.4992], ["O", "2c", 0.25, 0.07, 0.4602], ["F", "2a", 0, 0, 0.9923], ["F", "4d", 0.0534, 0.705, 0.52]], "relaxed_in": "r²SCAN+rVV10", "starting_structure": "a calculated one from the Open Quantum Materials Database"}, "ground_state": {"method": "r²SCAN+rVV10", "program": "dft", "energy_above_hull_meV_per_atom": 44, "magnetic_order": "none"}, "notes_on_the_results": {"notes": ["The mode at 214i cm⁻¹ would give the strongest line if its frequency were real. No line or strength counts as a value, since the structure is unstable.", "The Born charges, as means over directions and each element's atoms, are −0.61 for N, 0.49 for H, 5.90 for Ti, −3.15 for O and −1.37 for F. A line's dipole needn't follow from the mean Born charges, since their principal values run from 0.24 to 1.23 for H, from 3.95 to 9.15 for Ti, from −7.03 to −1.00 for O and from −3.05 to −0.50 for F.", "An imaginary frequency means that in r²SCAN+rVV10 the crystal would distort along that vibration. Moving the atoms along the vibration at 214i cm⁻¹ would lower the space group to Pc."]}, "run_times": {"this_property": ["r²SCAN+rVV10 finite-difference Γ-point phonons with their ground state (20 atoms, 54 k-points): 85 s on 16 vCPUs (AMD EPYC).", "r²SCAN DFPT permittivity and Born charges with their ground state (20 atoms, 54 k-points, further k-points of its own for the field's response): 26 s on 16 vCPUs (AMD EPYC).", "Together these used 30 vCPU-minutes."]}}